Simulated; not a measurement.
{"formula": "Sr3Mg2Ag7", "space_group": "R-3m", "property": "plasma frequency and Fermi velocity", "method": {"name": "r²SCAN", "program": "The DFT code and BoltzTraP2 26.3.1", "known_error": "In our tests on 28 metals, its plasma frequencies missed the measured ones by 13% in the median and were mostly too high, most of all in the magnets Fe and FeSn, at 1.7 and 2.6 times the measured."}, "notes": ["BoltzTraP2 interpolated the bands from 1513 irreducible k-points. The sums over the Fermi surface are at 300 K, without spin–orbit coupling. The plasma frequency is Drude's, unscreened. All electrons are taken to have one mean free path λ, which isn't calculated. Correlations that make electrons heavier are left out."], "structure": {"cell": {"a": 5.949, "c": 27.469}, "sites": [["Sr", "3a", 0, 0, 0], ["Sr", "6c", 0, 0, 0.1411], ["Mg", "6c", 0, 0, 0.3321], ["Ag", "3b", 0, 0, 0.5], ["Ag", "18h", 0.1663, 0.8337, 0.415]], "relaxed_in": "r²SCAN", "starting_structure": "a calculated one from the Alexandria database"}, "values": {"plasma_frequency_eV": 4.29, "rms_fermi_velocity_1e5_m_per_s": 5.97, "resistivity_times_mean_free_path_1e-16_ohm_m2": 18.1, "lowest_plasma_frequency_eV": 3.85, "highest_plasma_frequency_eV": 5.06, "resistivity_times_mean_free_path_along_best_axis_1e-16_ohm_m2": 13.0, "resistivity_times_mean_free_path_along_worst_axis_1e-16_ohm_m2": 22.6}, "ground_state": {"method": "r²SCAN", "program": "dft", "energy_above_hull_meV_per_atom": 48, "magnetic_order": "none"}, "notes_on_the_results": {"notes": ["The plasma frequency is 3.85 eV in the ab plane and 5.06 along c, with a root mean square of 4.29. On their own k-mesh, these sums have 0.46 states per eV and atom at the Fermi level.", "The resistivity times λ is 22.6 × 10⁻¹⁶ Ω m² in the ab plane and 13.0 along c, with a harmonic mean of 18.1."]}, "run_times": {"this_property": ["r²SCAN single point with band energies (12 atoms, 196 k-points, bands at 35 k-points): 28 s on 4 vCPUs (Intel Xeon).", "r²SCAN single point with band energies, 9 runs (12 atoms, 196 k-points): from 15 s (bands at 98 k-points) to 35 s (bands at 320 k-points) on 16 vCPUs, summing to 3.4 min.", "BoltzTraP2, band interpolation and Boltzmann transport, 5 runs (12 atoms, 6 bands): from 6 s (35 irreducible k-points) to 18 s (1,513 irreducible k-points) on 4 vCPUs (AMD EPYC), summing to 48 s.", "Together these used 59 vCPU-minutes."]}}